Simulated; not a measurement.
{"material": "amorphous SiO₂/largely crystalline HfO₂ with an oxide layer of 75% Ag and 25% Ti", "family": "dipole layers between amorphous silica and largely crystalline hafnia", "design": {"dopant": "Ag", "codopant": "Ti", "share": 25}, "added_cations_1e14_per_cm2": {"Ag": 5.44, "Ti": 1.81}, "method": "Learned potentials made this structure. NEP89 quenched the two films, and PET-MAD relaxed them, and then, with every mass set to 25 u, melted the middle of the stack at 5000 K, held it at 3200 K for 4.5 ps, cooled it to 1400 K in 9 ps and then to 100 K, and relaxed it. r²SCAN at 500 eV (PAW, Γ point, dipole correction) then relaxed it for up to 12 steps, towards 0.12 eV/Å. Atoms tagged 0 stayed where the potentials put them, and those tagged 2 moved as one body. The undoped stacks' and crystalline oxides' values were calculated beforehand in the DFT code, with the same PAW files. A threshold shift is the vacuum step of a blank, which is the same stack with a layer of HfO₂, less this stack's.", "check_against_measurements": "This method missed its check: for six elements, differences between mean shifts were 0.32 V off, where 0.25 was allowed and predicting no change gives 0.44. That supports a large change's direction, and not its size. The other quantities are unchecked. No measured shift was compared for Ag. Measured with Ti alone, in other stacks: about +0.25 V for 1 nm of its oxide (Maeng et al., Applied Physics Letters 96, 082905, 2010).", "limits": "There is no silicon channel, gate metal or fixed charge, and the layer was put at the interface by hand. The potentials have no explicit long-range electrostatics. PET-MAD's energies favour large dipoles more than r²SCAN's do, so it probably exaggerates differences between layers. The slab's free faces can set its gap. The melt's height is fixed by an assumed volume for each oxide, which the added thickness mostly repeats.", "note": "This is one small glass. Its step scatters from glass to glass by 0.6 to 1.2 V, depending on the layer, so only the mean of many is a prediction. A state's shares are as the DFT code divides it among the atoms, and another division would give other shares.", "zero_of_the_shifts": "The blank only adds HfO₂ to HfO₂, which should shift nothing, yet its vacuum step lies 0.26 ± 0.05 V from that of the stack with no layer, for an unknown cause. So the zero of these shifts is unsure by about that much, and those from the blank were mostly more negative than the measured ones.", "threshold_shift_of_all_cells_V": {"mean": -0.882, "standard_error": 0.079, "cells": 122, "mean_from_the_stack_with_no_layer": -0.603}, "r2SCAN": {"vacuum_step_hafnia_less_silica_eV": 0.413, "slab_gap_eV": 2.321, "highest_filled_state_shares": {"Si": 0.0, "O": 0.38, "Hf": 0.03, "Ti": 0.0, "Ag": 0.58}, "lowest_empty_state_shares": {"Si": 0.1, "O": 0.46, "Hf": 0.0, "Ti": 0.02, "Ag": 0.41}, "threshold_shift_V": -1.661, "largest_force_left_eV_per_angstrom": 0.101, "dopants": {"Ag": {"effective_coordination_number": 3.6, "oxygen_bond_angstrom": 2.32, "share_of_its_oxygens_on_Si": 0.59, "share_of_its_oxygens_on_Hf": 0.5}, "Ti": {"effective_coordination_number": 3.85, "oxygen_bond_angstrom": 1.856, "share_of_its_oxygens_on_Si": 0.56, "share_of_its_oxygens_on_Hf": 0.56}}, "Si_O_Si_bridges": 41, "oxygens_on_one_Si": 13, "O_O_bonds": 0}, "structure_from_the_learned_potentials": {"cell_angstrom": [10.5, 10.5, 28.0], "elements": "Si O O O O O O Si O Si O O Si O Si Si O O O O O O O Si O Si Si Si O Si O O Si O Si O O O Si Si O O O O O O Si Si O O O O O O Si Si O O O O O Si Si O O O O Si O Si O Si Hf O O Hf O O Hf Hf Hf O O Hf O O Hf O O O O O O Hf Hf O O Hf O O O O O O O O Hf O O Hf O O Hf Hf O O Hf O O O O O O Hf O Hf O O O Hf O O O Hf Hf Hf Hf O O O O O Hf Hf O Ti Ti Ag O Ag Ag O Ag O O O Ag Ag O", "tags": "111010101010111010011001010101100011111010010110000111001101001101000001211112221112221121212212111211121112221221221211222121111212212121212222111111111111111", "positions_angstrom": [[6.427, 4.071, 15.159], [1.862, 0.006, 10.983], [1.985, 6.792, 14.769], [4.388, 4.452, 5.939], [3.157, 8.31, 11.596], [7.135, 4.186, 5.872], [3.18, 1.938, 12.373], [8.097, 5.47, 6.247], [5.845, 2.827, 14.274], [2.338, 1.19, 5.683], [6.452, 1.156, 9.652], [5.652, 2.505, 7.316], [5.902, 7.599, 9.493], [7.212, 6.669, 9.608], [2.328, 5.465, 13.842], [0.326, 8.301, 8.308], [8.714, 8.754, 12.066], [5.387, 7.601, 7.916], [7.51, 8.94, 6.85], [6.714, 0.487, 12.109], [3.358, 5.909, 12.624], [2.685, 3.723, 7.651], [7.8, 0.941, 7.44], [0.627, 6.035, 11.507], [9.202, 10.196, 5.294], [5.999, 0.039, 10.778], [0.176, 9.542, 5.626], [4.169, 7.084, 11.875], [9.549, 5.746, 5.546], [3.149, 1.078, 11.03], [5.828, 5.424, 14.466], [5.148, 8.707, 5.655], [6.307, 1.23, 8.088], [0.181, 9.492, 7.24], [1.918, 8.907, 10.786], [5.476, 7.43, 12.732], [9.609, 8.341, 9.428], [4.723, 6.805, 10.342], [7.383, 5.129, 9.032], [5.132, 10.328, 5.911], [9.61, 9.325, 17.261], [1.743, 5.409, 5.711], [5.978, 4.854, 8.153], [1.42, 5.569, 10.275], [0.517, 6.892, 7.518], [3.276, 1.924, 9.6], [6.132, 6.969, 14.162], [0.481, 6.482, 5.944], [0.49, 7.967, 5.158], [2.345, 2.781, 5.226], [3.814, 0.568, 5.366], [6.274, 9.042, 10.122], [1.684, 8.565, 9.205], [9.513, 6.308, 11.311], [2.765, 4.144, 6.081], [6.256, 7.944, 6.586], [7.733, 4.052, 10.105], [7.743, 7.187, 14.022], [8.501, 5.274, 7.823], [4.404, 0.074, 10.919], [6.557, 0.323, 5.248], [7.849, 10.387, 6.179], [8.537, 8.583, 13.719], [0.687, 7.968, 11.505], [1.267, 0.123, 5.054], [0.849, 2.565, 9.113], [5.297, 0.058, 7.537], [2.272, 2.344, 8.396], [1.971, 1.234, 7.267], [5.749, 4.013, 6.762], [7.004, 6.656, 5.967], [9.536, 7.91, 10.999], [9.993, 2.245, 22.511], [7.446, 6.026, 17.339], [10.324, 6.787, 16.762], [0.821, 5.93, 18.757], [3.894, 2.237, 16.601], [3.595, 3.994, 22.938], [2.152, 7.493, 21.416], [4.743, 5.742, 22.504], [3.68, 2.058, 14.36], [9.901, 7.487, 19.189], [4.407, 4.342, 18.828], [9.991, 5.744, 22.52], [5.993, 5.743, 20.919], [6.035, 0.492, 22.885], [0.138, 2.486, 18.878], [1.746, 3.987, 19.321], [8.843, 7.496, 22.946], [1.649, 9.107, 16.824], [8.846, 0.501, 22.946], [2.16, 0.157, 19.08], [8.844, 3.993, 22.941], [4.742, 9.24, 22.51], [0.666, 9.258, 18.822], [0.742, 9.238, 20.934], [7.06, 0.321, 19.22], [8.143, 4.077, 17.37], [7.072, 9.039, 17.313], [0.786, 3.996, 22.884], [7.179, 7.559, 19.356], [2.378, 0.791, 15.112], [9.998, 0.529, 19.074], [3.27, 9.241, 21.122], [2.141, 5.503, 17.257], [5.466, 7.913, 15.279], [2.968, 3.786, 17.636], [8.522, 2.246, 21.122], [0.786, 0.494, 22.884], [7.408, 7.495, 21.413], [7.573, 9.738, 14.281], [3.594, 7.492, 22.937], [9.993, 9.244, 22.521], [5.888, 5.65, 18.794], [8.521, 9.247, 21.135], [3.267, 5.743, 21.121], [2.737, 0.551, 17.04], [0.749, 2.244, 20.929], [1.511, 2.214, 17.501], [8.058, 4.13, 15.301], [0.741, 5.747, 20.932], [3.273, 2.242, 21.128], [6.036, 3.999, 22.885], [8.346, 0.378, 17.678], [3.595, 0.491, 22.941], [5.872, 9.864, 15.716], [7.172, 0.906, 16.076], [10.009, 8.463, 14.416], [4.79, 7.349, 18.517], [7.409, 0.496, 21.418], [1.916, 7.58, 19.3], [8.52, 5.746, 21.131], [6.034, 7.489, 22.88], [8.559, 7.606, 17.768], [7.406, 3.996, 21.412], [5.727, 9.051, 18.866], [4.741, 2.243, 22.517], [4.595, 10.064, 17.366], [5.995, 2.249, 20.934], [7.245, 4.112, 19.237], [0.785, 7.495, 22.894], [5.996, 9.239, 20.927], [2.157, 3.992, 21.412], [2.158, 0.492, 21.414], [9.025, 2.268, 17.553], [0.729, 7.9, 15.687], [7.084, 1.211, 13.807], [3.605, 7.15, 16.626], [4.981, 0.461, 14.378], [9.647, 1.671, 8.309], [9.44, 3.973, 13.412], [6.055, 3.981, 16.753], [5.61, 2.166, 18.556], [9.885, 4.453, 18.426], [8.507, 2.019, 13.491], [2.796, 4.094, 14.528], [3.312, 5.407, 9.168], [9.803, 3.618, 10.257], [0.867, 5.358, 12.967]]}, "structure_after_r2SCAN": {"cell_angstrom": [10.5, 10.5, 28.0], "elements": "Si O O O O O O Si O Si O O Si O Si Si O O O O O O O Si O Si Si Si O Si O O Si O Si O O O Si Si O O O O O O Si Si O O O O O O Si Si O O O O O Si Si O O O O Si O Si O Si Hf O O Hf O O Hf Hf Hf O O Hf O O Hf O O O O O O Hf Hf O O Hf O O O O O O O O Hf O O Hf O O Hf Hf O O Hf O O O O O O Hf O Hf O O O Hf O O O Hf Hf Hf Hf O O O O O Hf Hf O Ti Ti Ag O Ag Ag O Ag O O O Ag Ag O", "tags": "111010101010111010011001010101100011111010010110000111001101001101000001211112221112221121212212111211121112221221221211222121111212212121212222111111111111111", "positions_angstrom": [[6.598, 4.096, 14.802], [1.912, 0.035, 10.957], [2.002, 7.048, 14.476], [4.388, 4.452, 5.939], [3.164, 8.321, 11.564], [7.135, 4.186, 5.872], [3.143, 2.172, 12.181], [8.097, 5.47, 6.247], [6.056, 2.913, 13.821], [2.338, 1.19, 5.683], [6.424, 1.18, 9.639], [5.652, 2.505, 7.316], [5.882, 7.573, 9.48], [7.206, 6.649, 9.618], [2.364, 5.618, 13.779], [0.326, 8.301, 8.308], [8.608, 8.59, 11.879], [5.387, 7.601, 7.916], [7.51, 8.94, 6.85], [6.938, 0.462, 11.955], [3.464, 5.899, 12.585], [2.685, 3.723, 7.651], [7.8, 0.941, 7.44], [0.774, 6.031, 11.376], [9.202, 10.196, 5.294], [6.035, 0.033, 10.755], [0.176, 9.542, 5.626], [4.201, 7.11, 11.809], [9.549, 5.746, 5.546], [3.179, 1.123, 10.986], [5.814, 5.453, 14.311], [5.148, 8.707, 5.655], [6.307, 1.23, 8.088], [0.181, 9.492, 7.24], [1.926, 8.93, 10.764], [5.538, 7.482, 12.604], [9.578, 8.319, 9.356], [4.697, 6.769, 10.287], [7.388, 5.114, 9.029], [5.132, 10.328, 5.911], [9.561, 9.538, 16.919], [1.743, 5.409, 5.711], [5.978, 4.854, 8.153], [1.739, 5.646, 10.242], [0.517, 6.892, 7.518], [3.358, 1.918, 9.524], [6.151, 6.996, 14.051], [0.481, 6.482, 5.944], [0.49, 7.967, 5.158], [2.345, 2.781, 5.226], [3.814, 0.568, 5.366], [6.211, 9.041, 10.072], [1.674, 8.617, 9.186], [9.659, 6.183, 11.081], [2.765, 4.144, 6.081], [6.256, 7.944, 6.586], [7.71, 3.992, 10.064], [7.77, 7.197, 13.969], [8.501, 5.274, 7.823], [4.458, 0.152, 11.019], [6.557, 0.323, 5.248], [7.849, 10.387, 6.179], [8.508, 8.582, 13.533], [0.681, 7.96, 11.434], [1.267, 0.123, 5.054], [0.875, 2.528, 9.175], [5.297, 0.058, 7.537], [2.272, 2.344, 8.396], [1.971, 1.234, 7.267], [5.749, 4.013, 6.762], [7.004, 6.656, 5.967], [9.543, 7.799, 10.887], [9.958, 2.497, 22.146], [7.317, 6.232, 16.967], [10.169, 6.969, 16.358], [0.755, 6.151, 18.434], [3.911, 2.392, 16.263], [3.56, 4.246, 22.572], [2.117, 7.744, 21.051], [4.708, 5.994, 22.138], [3.792, 2.133, 14.143], [9.838, 7.712, 18.801], [4.376, 4.781, 17.997], [9.956, 5.996, 22.154], [5.958, 5.995, 20.554], [6.0, 0.744, 22.52], [0.168, 2.697, 18.497], [1.796, 4.214, 18.891], [8.808, 7.747, 22.581], [1.593, 9.317, 16.527], [8.811, 0.753, 22.58], [2.081, 0.449, 18.737], [8.809, 4.245, 22.576], [4.706, 9.492, 22.144], [0.591, 9.484, 18.48], [0.707, 9.49, 20.569], [7.04, 0.581, 18.856], [8.153, 4.304, 17.052], [7.038, 9.279, 16.977], [0.751, 4.248, 22.519], [7.156, 7.816, 18.99], [2.432, 0.9, 14.77], [9.948, 0.762, 18.718], [3.235, 9.493, 20.757], [1.934, 5.82, 16.845], [5.445, 7.989, 15.101], [2.837, 4.094, 17.015], [8.487, 2.498, 20.757], [0.751, 0.746, 22.519], [7.373, 7.746, 21.047], [7.548, 9.734, 14.07], [3.559, 7.744, 22.571], [9.958, 9.496, 22.156], [5.854, 5.969, 18.466], [8.486, 9.498, 20.77], [3.232, 5.995, 20.755], [2.699, 0.758, 16.733], [0.714, 2.495, 20.563], [1.458, 2.451, 17.022], [8.202, 4.368, 14.938], [0.706, 5.999, 20.567], [3.238, 2.493, 20.762], [6.0, 4.251, 22.519], [8.33, 0.624, 17.329], [3.56, 0.742, 22.575], [5.843, 9.966, 15.391], [7.182, 1.045, 15.655], [10.026, 8.619, 14.097], [4.716, 7.658, 18.315], [7.374, 0.748, 21.052], [1.851, 7.82, 18.94], [8.485, 5.998, 20.766], [5.999, 7.741, 22.515], [8.486, 7.822, 17.383], [7.371, 4.248, 21.047], [5.7, 9.329, 18.538], [4.706, 2.495, 22.151], [4.558, 10.277, 17.014], [5.96, 2.501, 20.568], [7.17, 4.382, 18.879], [0.75, 7.747, 22.529], [5.96, 9.491, 20.562], [2.122, 4.244, 21.046], [2.123, 0.744, 21.048], [9.044, 2.492, 17.165], [0.695, 8.071, 15.407], [7.271, 1.296, 13.618], [3.485, 7.494, 16.458], [5.02, 0.578, 14.015], [9.666, 1.644, 8.347], [9.799, 3.825, 13.318], [6.289, 3.767, 16.357], [5.456, 2.46, 18.253], [9.857, 4.635, 18.194], [8.787, 1.967, 13.333], [2.798, 4.321, 14.64], [3.686, 4.579, 9.872], [9.746, 3.438, 10.424], [0.959, 5.375, 12.86]]}, "run_times": ["melt and quench of 2 cells with the learned potential PET-MAD, 64 runs (159 atoms): 2,038 to 5,096 s each on 4 vCPUs (AMD EPYC, Intel Xeon).", "r²SCAN relaxation, 122 runs (159 atoms): 91 to 1,051 s each on 16 vCPUs (AMD EPYC, Intel Xeon).", "HSE06 single point, 4 runs (159 atoms): 439 to 852 s each on 16 vCPUs (AMD EPYC, Intel Xeon)."]}